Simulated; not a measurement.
{"formula": "C10H8Br2N2Pb", "space_group": "C2/c", "property": "band gap", "method": {"name": "HSE06, without phonons or spin–orbit coupling, but for the values that name the coupling", "program": "dft", "known_error": "In our tests on 150 semiconductors to which it gave 1 to 4 eV, HSE06 missed the measured gap by 0.3 eV on average, and was up to about 1 eV too narrow in ionic ones."}, "notes": ["The change that spin–orbit coupling makes to the gap is from HSE06 made self-consistent with it.", "In our tests on five halides of Tl or Pb, HSE06's gap with the coupling was 0.4 to 1.0 eV narrower than the measured one.", "Coordinates of k are in the reciprocal axes of the conventional cell."], "values": {"band_gap_eV": 2.7, "gap_type": "direct", "valence_top_at": "zone-boundary point k = (1, 0, 0)", "conduction_bottom_at": "zone-boundary point k = (1, 0, 0)", "least_direct_gap_eV": 2.7, "band_gap_with_spin_orbit_eV": 2.63, "least_direct_gap_with_spin_orbit_eV": 2.63}, "structure": {"cell": {"a": 15.576, "b": 9.808, "c": 8.154, "beta": 102.27}, "sites": [["N", "8f", 0.0681, 0.2231, 0.3841], ["H", "8f", 0.0563, 0.1177, 0.8389], ["H", "8f", 0.157, 0.3313, 0.5589], ["H", "8f", 0.184, 0.1051, 0.072], ["H", "8f", 0.2369, 0.1242, 0.6902], ["Pb", "4e", 0, 0.4383, 0.25], ["C", "8f", 0.0385, 0.1012, 0.3209], ["C", "8f", 0.0795, 0.0189, 0.8883], ["C", "8f", 0.137, 0.2296, 0.5133], ["C", "8f", 0.1517, 0.0119, 0.0207], ["C", "8f", 0.1812, 0.1146, 0.5854], ["Br", "8f", 0.1268, 0.3884, 0.0238]], "relaxed_in": "r²SCAN+rVV10", "starting_structure": "a measured one from the Crystallography Open Database"}, "ground_state": {"method": "r²SCAN+rVV10", "program": "dft", "energy_above_hull_meV_per_atom": 187, "band_gap_eV": 2.02, "band_gap_with_spin_orbit_eV": 1.96, "magnetic_order": "none"}, "run_times": {"this_property": ["HSE06 single point with band energies (46 atoms, 18 k-points, bands at 4 k-points): 25 s on 32 vCPUs (AMD EPYC).", "HSE06 single point with band energies (46 atoms, 9 k-points, bands at 1 k-point): 21 s on 16 vCPUs (AMD EPYC).", "HSE06+SOC single point with band energies (46 atoms, 9 k-points, bands at 1 k-point): 66 s on 32 vCPUs (AMD EPYC).", "Together these used 54 vCPU-minutes."]}}